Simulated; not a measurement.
{"formula": "La3Al5O12", "space_group": "Ia-3d", "property": "band gap", "method": {"name": "HSE06, without phonons or spin–orbit coupling, but for the values that name the coupling", "program": "dft"}, "values": {"band_gap_eV": 5.2, "gap_type": "direct", "valence_top_at": "Γ", "conduction_bottom_at": "Γ", "least_direct_gap_eV": 5.2, "band_gap_with_spin_orbit_eV": 5.2}, "structure": {"cell": {"a": 12.4}, "sites": [["La", "24c", 0.125, 0, 0.25], ["Al", "16a", 0, 0, 0], ["Al", "24d", 0.375, 0, 0.25], ["O", "96h", 0.0343, 0.0447, 0.6471]], "relaxed_in": "r²SCAN", "starting_structure": "a calculated one from the Materials Project"}, "ground_state": {"method": "r²SCAN", "program": "dft", "energy_above_hull_meV_per_atom": 70, "band_gap_eV": 4.12, "magnetic_order": "none"}, "notes_on_the_results": {"notes": ["Spin–orbit coupling doesn't change the gap in r²SCAN on this structure, and so is taken not to change HSE06's."], "on_the_method": {"known_error": "In our tests on crystals other than halides to which it gave 4 to 6 eV, HSE06 missed 14 measured band gaps by 0.4 eV on average, nearly always too narrow, and 28 edges of absorption by as much, either way."}}, "run_times": {"this_property": ["HSE06 single point with band energies (80 atoms, 2×2×2 k-mesh, bands at 1 k-point): 57 s on 32 vCPUs (AMD EPYC).", "r²SCAN+SOC single point with band energies (80 atoms, 3×3×3 k-mesh, with a search for the band edges over many further k-points): 98 s on 16 vCPUs (AMD EPYC).", "Together these used 57 vCPU-minutes.", "Of these, the runs added for a study of the band edges with spin–orbit coupling (methods run: r²SCAN+SOC) used 26 vCPU-minutes.", "A calculation may also rest on runs that weren't added for it."]}}